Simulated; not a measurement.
{"formula": "CaC2O2N2", "space_group": "R3c", "property": "band gap", "method": {"name": "HSE06, without phonons or spin–orbit coupling, but for the values that name the coupling", "program": "dft"}, "notes": ["Coordinates of k are in the reciprocal axes of the conventional cell."], "structure": {"cell": {"a": 11.503, "c": 12.074}, "sites": [["Ca", "18b", 0.0063, 0.3585, 0], ["C", "18b", 0.122, 0.0158, 0.1428], ["C", "18b", 0.1307, 0.0441, 0.883], ["O", "18b", 0.1261, 0.4242, 0.8152], ["O", "18b", 0.1663, 0.4086, 0.5448], ["N", "18b", 0.0165, 0.1263, 0.6417], ["N", "18b", 0.0461, 0.1353, 0.3842]], "relaxed_in": "r²SCAN", "starting_structure": "a calculated one from the Materials Project"}, "values": {"band_gap_eV": 5.23, "gap_type": "indirect, but nearly direct", "valence_top_at": "Γ", "conduction_bottom_at": "zone-boundary point k = (0.5, 0.5, 0)", "least_direct_gap_eV": 5.24, "least_direct_gap_at": "Γ", "band_gap_with_spin_orbit_eV": 5.23}, "ground_state": {"method": "r²SCAN", "program": "dft", "energy_above_hull_meV_per_atom": 6, "band_gap_eV": 4.31, "magnetic_order": "none"}, "notes_on_the_results": {"notes": ["Spin–orbit coupling doesn't change the gap in r²SCAN on this structure, and so is taken not to change HSE06's."], "on_the_method": {"known_error": "In our tests on crystals other than halides to which it gave 4 to 6 eV, HSE06 missed 14 measured band gaps by 0.4 eV on average, nearly always too narrow, and 28 edges of absorption by as much, either way."}}, "run_times": {"this_property": ["HSE06 single point with band energies (42 atoms, 3×3×3 k-mesh, bands at 3 k-points): 56 s on 16 vCPUs (AMD EPYC).", "r²SCAN+SOC single point with band energies (42 atoms, 3×3×3 k-mesh, with a search for the band edges over many further k-points): 94 s on 16 vCPUs (AMD EPYC).", "Together these used 40 vCPU-minutes.", "Of these, the runs added for a study of the band edges with spin–orbit coupling (methods run: r²SCAN+SOC) used 25 vCPU-minutes.", "A calculation may also rest on runs that weren't added for it."]}}